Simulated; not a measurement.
{"formula": "InSb", "space_group": "P6_3mc", "property": "point defect", "of": {"defect": "interstitial H"}, "method": {"name": "HSE06 supercell at one k-point, with the atoms held where r²SCAN+rVV10 left them after a search in PBEsol, and corrected for its size", "program": "VASP 6.6.1, with our DFT code for the band gap and the permittivities, and pydefect 0.10.1 for the correction", "known_error": "Hydrogen's levels were 0.09 eV from measured ones on average in eight semiconductors."}, "notes": ["Charges from +1 to −1 were calculated, in a supercell of 48 atoms whose images lie 11.9 Å apart. There, at one mean-value k-point, away from Γ, VASP relaxed twelve defect structures with PBEsol, and then, with r²SCAN+rVV10, the best at each charge that the defect held. A relaxation stops, often at its first step in the second functional, once it is predicted to gain under 4 meV more in the first or 8 meV in the second, and that gain is counted. One that runs out of steps may have up to 50 meV left. The size correction (after Kumagai and Oba) uses a static permittivity of 14.0 to 15.3 by axis, from our DFT code's perturbation theory with r²SCAN. That functional gives this crystal a direct gap of only 0.14 eV, so the permittivity is a rough one, from a coarse k-mesh that avoids the points of high symmetry.", "A shallow level's depth isn't the hybrid's own, since the model takes its mass and permittivity from the study in r²SCAN.", "The remaining notes are on the crystal's structure and ground state.", "A real form can lie above another if it is made at high pressure or temperature. DFT can also misrank two forms, as r²SCAN puts rutile above anatase, and hcp Co above bcc.", "With spin–orbit coupling a gap in r²SCAN+rVV10 is usually too narrow, so it needn't be nearer the real one than the gap without."], "caution": "Some of these results are doubtful; see the notes after them.", "values": {"host_band_gap_eV": 0.37, "stable_charges": [1, 0], "transition_levels": [{"charges": "+1/0", "above_valence_band_eV": 0.37, "below_conduction_band_eV": 0.0, "kind": "shallow donor"}]}, "structure": {"cell": {"a": 4.597, "c": 7.575}, "sites": [["In", "2b", "1/3", "2/3", 0], ["Sb", "2b", "1/3", "2/3", 0.3737]], "relaxed_in": "r²SCAN+rVV10", "starting_structure": "a calculated one from the Materials Project"}, "ground_state": {"method": "r²SCAN+rVV10", "program": "our DFT code", "energy_above_hull_meV_per_atom": 9, "magnetic_order": "none"}, "notes_on_the_results": {"notes": ["VASP then ran HSE06 on three of the defect's structures and on the perfect cell, with the atoms held. Those are the states that were stable in r²SCAN or might become so, and the hybrid hasn't tested any other charge. The valence-band top is the perfect cell's highest level, moved by r²SCAN's step from its k-point to the true top, and the gap of 0.4 eV is HSE06's by our DFT code. Spin–orbit coupling is left out, and may narrow that gap by up to a few tenths of an eV.", "As the Fermi level rises through the gap, the defect's charge goes from +1 to 0. (+1/0) is shallow: no deeper state of its electron was found, and a hydrogen-like model with a calculated band mass of 0.047 free-electron masses binds it by under 0.01 eV. No negative state was found to be stable in the gap (though the crossing (+1/−1) lies only 0.22 eV inside the conduction band).", "Counting from the valence-band top, the study from r²SCAN+rVV10's energies, in the same gap, has (+1/0) shallow, under 0.01 eV from the conduction-band bottom by a hydrogen-like model.", "At a charge of +1, it has 1 Sb at 1.75 Å and 1 In at 2.08 Å.", "With so narrow a gap in r²SCAN the bands are far from parabolic, so the band mass is rough, and so is a shallow level's depth. Only the nearest neighbours are listed, so longer bonds may be left out.", "The remaining notes are on the crystal's structure and ground state.", "The crystal lies 9 meV per atom above another structure of this formula, a measured one (COD 9008853) in space group F-43m.", "In r²SCAN+rVV10, a gap as narrow as this crystal's is often half the real one, or less."]}, "run_times": {"this_property": ["Our DFT code, r²SCAN single point, 2 runs (4 atoms): 12 s (75 k-points) and 14 s (320 k-points) on 4 vCPUs (Intel Xeon).", "Our DFT code, r²SCAN single point with band energies, 3 runs (4 atoms, 196 k-points): from 5 s (bands at 4 k-points) to 25 s (bands at 90 k-points) on 4 vCPUs, summing to 43 s.", "Our DFT code, HSE06 single point (4 atoms, 144 k-points): 15 s on 16 vCPUs (AMD EPYC).", "Our DFT code, HSE06 single point with band energies, 2 runs (4 atoms, 144 k-points, bands at 3 k-points): 29 to 39 s each on 16 vCPUs.", "Our DFT code, r²SCAN DFPT permittivity and Born charges with their ground state (4 atoms, 75 k-points): 98 s on 4 vCPUs (AMD EPYC).", "Our DFT code, r²SCAN DFPT Γ-point phonons with their ground state (4 atoms, 75 k-points): 3.7 min on 4 vCPUs (AMD EPYC).", "pydefect, finite-size charge corrections, 14 runs: 2 to 3 s each on 4 vCPUs, summing to 31 s.", "Its runs, timed or not, include those on the perfect crystal, and the semilocal search for the defect's structures."]}}